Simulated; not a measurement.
{"formula": "ZrRh5As", "space_group": "P4/mmm", "property": "plasma frequency and Fermi velocity", "method": {"name": "r²SCAN", "program": "The DFT code and BoltzTraP2 26.3.1", "known_error": "In our tests on 28 metals, its plasma frequencies missed the measured ones by 13% in the median and were mostly too high, most of all in the magnets Fe and FeSn, at 1.7 and 2.6 times the measured."}, "notes": ["BoltzTraP2 interpolated the bands from 450 irreducible k-points. The sums over the Fermi surface are at 300 K, without spin–orbit coupling. The plasma frequency is Drude's, unscreened. All electrons are taken to have one mean free path λ, which isn't calculated. Correlations that make electrons heavier are left out."], "values": {"plasma_frequency_eV": 4.67, "rms_fermi_velocity_1e5_m_per_s": 4.51, "resistivity_times_mean_free_path_1e-16_ohm_m2": 11.6, "lowest_plasma_frequency_eV": 4.45, "highest_plasma_frequency_eV": 5.08, "resistivity_times_mean_free_path_along_best_axis_1e-16_ohm_m2": 9.82, "resistivity_times_mean_free_path_along_worst_axis_1e-16_ohm_m2": 12.7}, "structure": {"cell": {"a": 3.962, "c": 6.838}, "sites": [["Zr", "1a", 0, 0, 0], ["Rh", "1c", 0.5, 0.5, 0], ["Rh", "4i", 0, 0.5, 0.287], ["As", "1d", 0.5, 0.5, 0.5]], "relaxed_in": "r²SCAN", "starting_structure": "a calculated one from the Alexandria database"}, "ground_state": {"method": "r²SCAN", "program": "dft", "energy_above_hull_meV_per_atom": 26, "magnetic_order": "none"}, "notes_on_the_results": {"notes": ["The plasma frequency is 4.45 eV in the ab plane and 5.08 along c, with a root mean square of 4.67. On their own k-mesh, these sums have 0.63 states per eV and atom at the Fermi level.", "The resistivity times λ is 12.7 × 10⁻¹⁶ Ω m² in the ab plane and 9.82 along c, with a harmonic mean of 11.6."]}, "run_times": {"this_property": ["r²SCAN single point with band energies, 2 runs (7 atoms, 392 k-points): 21 s (bands at 84 k-points) and 25 s (bands at 192 k-points) on 4 vCPUs (Intel Xeon).", "r²SCAN single point with band energies, 3 runs (7 atoms, 392 k-points): from 9 s to 13 s (both of those: bands at 320 k-points) on 16 vCPUs (Intel Xeon), summing to 32 s.", "BoltzTraP2, band interpolation and Boltzmann transport, 3 runs (7 atoms, 9 bands): from 6 s (84 irreducible k-points) to 7 s (450 irreducible k-points) on 4 vCPUs (Intel Xeon), summing to 20 s.", "Together these used 13 vCPU-minutes."]}}